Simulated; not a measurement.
{"what": "The least recoil energy that knocks Zn off a surface, as in sputtering and in the ion step of plasma atomic layer etching", "surface": "a rearranged form of fluorinated wurtzite ZnO(10-10), with F", "kick": "It's given to the Zn atom, along the outward normal.", "series": "Other records change the material, its ending, the modifier, its coverage, the kicked atoms or the angle.", "method": "Born–Oppenheimer molecular dynamics in plane-wave PAW DFT, with r²SCAN in VASP, a cutoff of 400 eV and no dipole correction. It has Γ alone, Gaussian smearing of 0.08 eV, whose free energy it follows, and the PAW files F, O and Zn.", "search": "The kicked atoms are given one common velocity, and the rest start still, at 0 K. Velocity Verlet moves them on VASP's forces, with no thermostat and a time step that keeps each move under about 0.1 Å. As bonds stretch, the electrons are solved again from spin-polarised starts, and a lower state is taken. A trial near the threshold then goes back to about where that state became the lower. The energy that it still gains is added to the outward motion of the kicked atoms and their ligands. A trial ends once the leading atom has turned back, or has come clear, with whatever it carries, by 2.5 Å more than the covalent radii's sum and at least 4 Å, or by 0.8 Å less once it's over the whole slab and pulled by under 0.2 eV/Å. One that does neither in 1.6 ps or 700 steps, or that nears the slab's next image, counts as not leaving. One that is clear counts as leaving if it has energy to spare. That is its kinetic energy along the normal, less the binding that remains and the numerical drift of the total energy, of which a hot molecule, or one with atoms that weren't kicked, is charged only its rise's share. The binding comes from the slab and the fragment calculated apart, each neutral and as it stands. Kicks are tried until one that takes it off and one that doesn't lie within 6%. That assumes that a stronger kick never does less, which can fail where the atom runs into others or can take them with it. Where that seemed likely, a weaker kick was tried too.", "limits": "This is one site and one direction, and counts only the first flight. What leaves is taken to be neutral, and the electrons stay in their lowest state that was found. Their total spin is free to change, which a real flight may be too quick for, and would then cost more. There are no vibrations, which would spread the threshold, and no spin–orbit coupling, which would lower it for a heavy open-shell atom. It isn't the ion energy at which sputtering begins, since an ion passes on only part of its energy, and that has to be turned outwards.", "check_against_measurements": "Three thresholds in r²SCAN were checked against electron-beam damage. A threshold's largest part is the energy to free an atom, which was checked by 24 elements' cohesive energies, without zero-point or spin–orbit terms. In r²SCAN those are a mean of 0.36 eV (6%) off, and the differences between elements 0.51 eV (25%), of which 94% have the right sign. The three thresholds meet the marks that were set beforehand, and those differences miss theirs, of 20%. Neither check has a surface of this sort, so it's unchecked.", "slab": "Zn₆₄F₃₂O₄₈, over 134 Å². The slab was cut from the bulk crystal, with 4 bilayers, of which the lowest 2 are held. Some of the top layer's O were each exchanged for two F, at places that were sought with the learned potential PET-MAD and ranked in r²SCAN+rVV10. That layer is an oxyfluoride, with about a quarter of the F below the surface. Its back has the same ending, which is held too. All that, and any count in its name, describes the surface as it was first made. A further search with nothing added, on learned potentials and then in DFT, found a rearranged form, which is the start here. Its energy against the first, in eV a cell, is -0.33 in r²SCAN+rVV10, +0.17 in RPBE and -0.14 in rev-vdW-DF2. Back bonds broken: 8 Zn–F and 6 Zn–O. New ones: 7 Zn–O and 8 Zn–F. A real surface needn't have this form. Its lattice is r²SCAN+rVV10's, from our DFT code. Its free atoms were relaxed in r²SCAN in VASP, to a largest force of 0.04 eV/Å.", "threshold_in_r²SCAN": {"eV": 4.78, "between_eV": [4.601, 4.854], "found": "where the spare energy vanishes, by interpolation", "the_Zn_leaves_just_above_it_as": "ZnF₂"}, "the_kicked_atoms": {"about": "In r²SCAN, before the kick. Bonds are judged by distance, up to 1.25 times the covalent radii's sum, but none is counted between a compound's cations, and only one for an H on a non-metal. Bader's charges scatter by about 0.1 e between like atoms.", "kicked_mass_Da": 65.4, "depth_of_the_Zn_under_the_highest_atom_Å": 1.34, "bonds_to_the_rest_Å": {"Zn–F": [1.92, 1.94, 2.08, 2.2], "Zn–O": [1.98]}, "in_the_way": "Going straight, a kicked Zn would pass 1.41 Å from F 142. They're 1.94 Å apart at rest, and their covalent radii sum to 1.79. That atom is carried off too.", "Bader_charges_e": {"the_kicked_Zn": 1.44, "mean_of_the_atoms_that_hold_it": {"F": -0.76, "O": -1.24}}, "the_slab's_gap_on_these_k_points_eV": 1.81}, "frozen_removal_energy": {"about": "The energy to take the kicked atoms far away with every atom frozen, theirs and the slab's, as single points on the r²SCAN structure. The slab and the free atoms are each neutral, and each the lowest that a few starting spins led to. The other methods start from r²SCAN's electronic states, and only rVV10 has long-range dispersion. Nothing relaxes, so it's more than a desorption energy.", "eV": {"r²SCAN": 8.92, "r²SCAN+rVV10": 9.13, "PBEsol": 8.31, "RPBE": 6.78, "HSE06": 9.44}, "the_methods": "agree that it costs energy", "spread_eV": 2.67, "spread_%_of_r²SCAN's": 29.9, "moments_in_r²SCAN_μB": {"free Zn": 0, "the slab that is left": 1.92}}, "trials_in_r²SCAN": [{"kick_eV": 4.601, "outcome": "ZnF₂ comes clear, but would fall back", "after_fs": 246, "steps_calculated": 84, "highest_rise_Å": 3.18, "binding_that_remains_eV": 0.11, "spare_eV": -0.14, "drift_of_the_total_energy_%_of_the_kick": 5.0}, {"kick_eV": 4.854, "outcome": "ZnF₂ leaves", "after_fs": 216, "steps_calculated": 74, "highest_rise_Å": 3.35, "binding_that_remains_eV": 0.09, "spare_eV": 0.05, "drift_of_the_total_energy_%_of_the_kick": 4.5}, {"kick_eV": 5.057, "outcome": "ZnF₂ leaves", "after_fs": 192, "steps_calculated": 66, "highest_rise_Å": 3.38, "binding_that_remains_eV": 0.09, "spare_eV": 0.23, "drift_of_the_total_energy_%_of_the_kick": 3.6}, {"kick_eV": 7.668, "outcome": "ZnF₂ leaves", "after_fs": 127, "steps_calculated": 49, "highest_rise_Å": 3.87, "kinetic_energy_along_the_normal_eV": 2.58, "binding_that_remains_eV": 0.18, "spare_eV": 2.3, "drift_of_the_total_energy_%_of_the_kick": 1.5}, {"kick_eV": 12.78, "outcome": "ZnF₂ leaves", "after_fs": 83, "steps_calculated": 45, "highest_rise_Å": 3.82, "kinetic_energy_along_the_normal_eV": 6.35, "binding_that_remains_eV": 0.29, "spare_eV": 5.96, "drift_of_the_total_energy_%_of_the_kick": 0.9}], "the_slowest_flight_that_left": {"about": "In r²SCAN, after the kick of 4.854 eV. The rise, the kinetic energy and the pull are along the normal, for the centre of mass of the kicked atoms with any ligands that hung on them, less any that have broken away. Their moment is that within the PAW spheres, which hold only part of it.", "columns": ["fs", "rise_Å", "kinetic_energy_eV", "the_cell's_potential_energy_eV", "pull_back_eV_per_Å", "moment_μB"], "rows": [[15.32, 0.55, 3.56, 0.95, 3.61, 0.0], [33.0, 1.06, 2.35, 1.57, 1.43, 0.0], [50.99, 1.5, 1.81, 2.44, 1.03, 0.0], [74.99, 2.01, 1.15, 2.94, 1.22, 0.0], [104.99, 2.53, 0.8, 3.54, 1.81, 0.0], [152.99, 3.03, 0.25, 3.55, 1.18, 0.0]], "hardest_pull_eV_per_Å": 3.63, "at_a_rise_of_Å": 0.46, "as_ZnF₂_comes_clear": {"angle_from_the_normal_deg": 23, "kinetic_energy_of_its_sideways_motion_eV": 0.05, "kinetic_energy_of_the_slab_eV": 0.61, "largest_move_of_an_atom_of_the_slab_Å": 0.79}}, "least_energy_of_a_particle_that_could_give_the_kick": {"about": "By the kinematics of one elastic head-on collision, from the r²SCAN threshold. They hold only for one direct hit from behind the atom, as by an electron that has crossed a thin foil, and aren't thresholds for a plasma's ions.", "an_ion_eV": {"He": 22.0, "Ne": 6.64, "Ar": 5.08, "Kr": 4.86, "Xe": 5.39}, "an_electron_keV": 127.0}, "tests_of_the_method": {"The frozen removal energy in r²SCAN on a shifted 2×2 mesh": {"eV": 8.95, "difference_eV": 0.03, "difference_%": 0.4}}, "structure": {"about": "In Å, with atoms counted from 0.", "cell": [[12.903, 0.0, 0.0], [0.0, 10.392, 0.0], [0.0, 0.0, 26.8]], "symbols": ["F", "F", "F", "F", "F", "F", "F", "F", "Zn", "Zn", "Zn", "Zn", "Zn", "Zn", "Zn", "Zn", "O", "O", "O", "O", "F", "F", "F", "F", "O", "O", "O", "O", "Zn", "Zn", "Zn", "Zn", "Zn", "Zn", "Zn", "Zn", "F", "F", "F", "F", "Zn", "Zn", "Zn", "Zn", "O", "O", "O", "O", "O", "O", "O", "O", "Zn", "Zn", "Zn", "Zn", "Zn", "Zn", "Zn", "Zn", "Zn", "Zn", "Zn", "Zn", "O", "O", "O", "O", "O", "O", "O", "O", "O", "O", "O", "O", "O", "O", "O", "O", "Zn", "Zn", "Zn", "Zn", "Zn", "Zn", "Zn", "Zn", "Zn", "Zn", "Zn", "Zn", "O", "O", "O", "O", "O", "O", "O", "O", "Zn", "Zn", "Zn", "Zn", "F", "F", "F", "Zn", "Zn", "Zn", "Zn", "Zn", "Zn", "Zn", "Zn", "O", "O", "Zn", "Zn", "Zn", "Zn", "Zn", "Zn", "Zn", "Zn", "O", "F", "F", "F", "F", "F", "F", "O", "F", "O", "F", "O", "F", "F", "F", "O", "F", "F", "O"], "positions": [[0.228, 5.084, 2.0], [0.231, 10.291, 2.0], [6.679, 10.28, 2.001], [6.679, 5.086, 2.002], [3.348, 4.795, 2.56], [3.35, 9.99, 2.565], [9.8, 4.792, 2.568], [9.803, 9.985, 2.575], [11.598, 0.092, 3.164], [5.142, 5.278, 3.165], [5.143, 0.086, 3.165], [11.596, 5.282, 3.166], [1.609, 5.006, 3.352], [1.609, 10.204, 3.354], [8.059, 5.004, 3.354], [8.057, 10.197, 3.355], [4.894, 1.881, 3.752], [11.345, 1.885, 3.753], [4.891, 7.072, 3.755], [11.343, 7.074, 3.755], [8.106, 1.809, 3.923], [8.105, 7.008, 3.924], [1.655, 7.01, 3.924], [1.657, 1.815, 3.924], [0.065, 9.74, 4.562], [6.515, 4.541, 4.564], [6.512, 9.736, 4.564], [0.067, 4.546, 4.565], [12.815, 7.821, 4.645], [6.362, 7.818, 4.645], [6.365, 2.623, 4.646], [12.816, 2.628, 4.646], [3.392, 7.582, 4.68], [9.842, 7.583, 4.68], [9.843, 2.387, 4.68], [3.394, 2.386, 4.68], [2.96, 4.326, 4.984], [2.952, 9.521, 4.988], [9.396, 4.321, 4.989], [9.393, 9.515, 4.994], [0.011, 10.362, 6.412], [6.464, 5.165, 6.413], [6.462, 10.361, 6.413], [0.012, 5.168, 6.414], [0.014, 1.943, 6.505], [0.015, 7.14, 6.506], [6.466, 7.138, 6.506], [6.466, 1.941, 6.506], [9.68, 1.92, 6.573], [3.229, 1.921, 6.574], [3.228, 7.118, 6.574], [9.68, 7.115, 6.574], [3.212, 5.186, 6.766], [9.664, 5.185, 6.766], [3.213, 10.382, 6.767], [9.664, 10.382, 6.767], [1.595, 2.583, 7.441], [8.047, 7.78, 7.441], [8.046, 2.583, 7.441], [1.595, 7.781, 7.441], [11.326, 7.766, 7.447], [4.876, 7.765, 7.447], [4.875, 2.57, 7.447], [11.327, 2.569, 7.447], [11.336, 4.541, 7.481], [11.336, 9.738, 7.481], [4.884, 4.542, 7.481], [4.884, 9.737, 7.481], [1.552, 4.545, 7.519], [1.551, 9.742, 7.519], [8.002, 4.544, 7.52], [8.002, 9.741, 7.52], [8.008, 1.959, 9.364], [8.039, 7.165, 9.313], [1.623, 7.173, 9.37], [1.573, 1.948, 9.325], [4.833, 7.181, 9.369], [4.801, 1.895, 9.289], [11.303, 7.165, 9.316], [11.339, 1.948, 9.303], [11.297, 10.384, 9.358], [4.845, 10.299, 9.396], [11.309, 5.191, 9.338], [4.916, 5.208, 9.359], [1.61, 5.198, 9.371], [8.04, 5.191, 9.406], [7.971, 10.375, 9.393], [1.602, 10.371, 9.398], [9.668, 7.86, 10.129], [3.227, 7.73, 10.398], [9.679, 2.581, 10.117], [3.215, 2.616, 10.139], [9.698, 4.523, 10.24], [3.25, 4.572, 10.286], [3.206, 9.713, 10.325], [9.653, 9.807, 10.306], [6.437, 9.776, 10.42], [0.008, 4.47, 10.222], [6.452, 4.491, 10.318], [-0.023, 9.773, 10.357], [0.0, 2.496, 10.408], [6.466, 7.787, 10.373], [6.371, 2.56, 10.279], [-0.008, 7.793, 10.314], [9.629, 6.955, 11.88], [10.309, 1.947, 11.898], [2.822, 1.758, 11.928], [3.426, 10.256, 12.199], [9.684, 4.893, 12.175], [9.577, 10.438, 12.183], [3.419, 5.194, 12.159], [12.801, 0.087, 12.172], [6.444, -0.052, 12.373], [6.452, 5.029, 12.273], [12.879, 5.116, 12.012], [0.045, 2.0, 12.331], [-0.064, 7.07, 12.108], [7.99, 7.27, 13.503], [8.162, 2.787, 13.881], [1.507, 7.582, 13.177], [1.525, 2.472, 13.553], [11.564, 2.881, 13.633], [5.056, 7.717, 13.25], [4.854, 2.762, 13.759], [11.485, 6.854, 13.645], [6.536, 6.995, 12.115], [5.521, 1.858, 11.975], [6.4, 7.35, 14.666], [6.486, 2.164, 14.6], [7.961, 1.284, 12.43], [9.91, 2.291, 14.488], [8.158, 9.241, 12.957], [11.355, 4.801, 13.143], [11.207, 9.734, 12.991], [4.881, 9.634, 13.163], [3.181, 2.124, 14.456], [3.221, 7.162, 12.373], [13.156, 7.325, 14.639], [1.668, 4.439, 12.887], [9.734, 7.126, 14.387], [8.098, 4.497, 13.096], [1.579, 9.652, 12.957], [0.146, 2.753, 14.89], [4.837, 4.522, 13.15]], "held_atoms": [0, 1, 2, 3, 4, 5, 6, 7, 8, 9, 10, 11, 12, 13, 14, 15, 16, 17, 18, 19, 20, 21, 22, 23, 24, 25, 26, 27, 28, 29, 30, 31, 32, 33, 34, 35, 36, 37, 38, 39, 40, 41, 42, 43, 44, 45, 46, 47, 48, 49, 50, 51, 52, 53, 54, 55, 56, 57, 58, 59, 60, 61, 62, 63, 64, 65, 66, 67, 68, 69, 70, 71], "kicked_atoms": [120], "direction_of_the_kick": [0, 0, 1], "moves_of_over_0.2_Å_by_the_end_of_the_trial_at_4.854_eV": {"Zn 91": [0.01, -0.03, 0.25], "F 105": [-0.28, 0.02, -0.04], "F 106": [0.46, 0.12, 0.49], "Zn 110": [-0.09, 0.03, 0.2], "Zn 120": [0.02, 0.35, 3.35], "Zn 121": [-0.19, -0.12, -0.31], "Zn 123": [-0.02, -0.16, -0.19], "F 126": [0.39, 0.03, 0.0], "F 129": [0.1, -0.27, 0.5], "F 131": [0.0, -0.2, -0.18], "F 135": [0.21, 0.78, 2.37], "F 137": [-0.09, 0.22, 0.03], "F 138": [-0.07, 0.68, 0.39], "F 142": [-0.33, -0.04, 2.31]}}, "run_times": ["r²SCAN relaxation in VASP (144 atoms): 1,001 s on 32 vCPUs (Intel Xeon).", "single point in VASP (r²SCAN), 9 runs (141 to 144 atoms): 192 to 3,626 s each on 32 vCPUs (AMD EPYC, Intel Xeon).", "single points of a free atom or molecule in VASP, in several spin states (r²SCAN), 6 runs (1 to 3 atoms): 25 to 65 s each on 16 vCPUs (AMD EPYC, Intel Xeon).", "a leg of a r²SCAN trajectory in VASP, 13 runs (144 atoms): 610 to 6,290 s each on 32 vCPUs (AMD EPYC, Intel Xeon).", "single points in VASP (r²SCAN, r²SCAN+rVV10, PBEsol, RPBE), 2 runs (143 to 144 atoms): 382 to 3,869 s each on 32 vCPUs (AMD EPYC).", "single points of a free atom or molecule in VASP, in several spin states (r²SCAN, r²SCAN+rVV10, PBEsol, RPBE) (1 atoms): 69 s on 16 vCPUs (AMD EPYC).", "r²SCAN single point in VASP, with Bader's charges by critic2 (144 atoms): 342 s on 32 vCPUs (AMD EPYC).", "single points in VASP (r²SCAN, HSE06), 2 runs (143 to 144 atoms): 1,824 to 9,494 s each on 32 vCPUs (AMD EPYC, Intel Xeon).", "single points of a free atom or molecule in VASP, in several spin states (r²SCAN, HSE06) (1 atoms): 53 s on 16 vCPUs (AMD EPYC)."]}